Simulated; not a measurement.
{"formula": "Ba2YbTaO6", "space_group": "Fm-3m", "property": "the electronic and static permittivities, Born charges and optical vibrations at Γ", "method": {"name": "the dielectric response, starting from the crystal as relaxed in r²SCAN+rVV10", "program": "our DFT code", "run_in": "r²SCAN+rVV10, with HSE06's ε∞", "as_run": ["Our DFT code calculated the vibrations at Γ and the Born charges in r²SCAN+rVV10, from the forces and the Berry phases with atoms moved, for the relaxed crystal, in its magnetic order and averaged over that order's domains. Perturbation theory here doesn't take that functional with spin, so the electronic permittivity is HSE06's, on the same structure. In our tests HSE06's electronic permittivity was 5% below the measured one in MnO, and 7 to 25% below PBEsol+U's in four oxides."], "by_quantity": ["birefringence: HSE06, on the structure from r²SCAN+rVV10, of the electrons alone, at long wavelengths; in size", "electronic permittivity: HSE06, on the structure from r²SCAN+rVV10", "refractive index: HSE06, on the structure from r²SCAN+rVV10, of the electrons alone, at long wavelengths"], "in_general": "Perturbation theory gives the electronic permittivity and, except in most magnets, the Born charges. Where it can't take the ground state's functional, another stands in. Harmonic vibrations give the ions' part. Against measurements, r²SCAN's electronic permittivity was typically 5% off (HSE06's 2%), at worst 31% high or 66% low, and the top frequency 3%. Across 120 crystals, r²SCAN's static permittivity was typically 4% off below 20, and 21% above. Our DFT code gives the electrons' response and force constants. A repeat uses VASP. Our own scripts take slopes where runs give only forces or Berry phases, impose symmetry and sum rules, find the modes, and apply Gonze and Lee's formulas."}, "notes": ["Our DFT code calculated the vibrations at Γ and the Born charges in r²SCAN+rVV10, from the forces and the Berry phases with atoms moved, for the relaxed crystal, in its magnetic order and averaged over that order's domains. Perturbation theory here doesn't take that functional with spin, so the electronic permittivity is HSE06's, on the same structure. In our tests HSE06's electronic permittivity was 5% below the measured one in MnO, and 7 to 25% below PBEsol+U's in four oxides."], "caution": "Some of these results are doubtful; see the notes after them.", "values": {"electronic_permittivity": "4.12 (in HSE06, on the structure from r²SCAN+rVV10)", "static_permittivity": null, "refractive_index": "2.03 (in HSE06, on the structure from r²SCAN+rVV10)", "birefringence": "0 (in HSE06, on the structure from r²SCAN+rVV10)", "lowest_optical_vibration_at_Γ_in_cm⁻¹": "-42 (in r²SCAN+rVV10)", "highest_vibration_at_Γ_without_the_longitudinal_shift_in_cm⁻¹": "831 (in r²SCAN+rVV10)", "highest_vibration_at_Γ_with_the_longitudinal_shift_in_cm⁻¹": 831}, "structure": {"cell": {"a": 8.372}, "sites": [["Ba", "8c", 0.25, 0.25, 0.25], ["Yb", "4a", 0, 0, 0], ["Ta", "4b", 0.5, 0.5, 0.5], ["O", "24e", 0.2623, 0, 0]], "relaxed_in": "r²SCAN+rVV10", "starting_structure": "a measured one from the Crystallography Open Database"}, "notes_on_the_results": {"notes": ["Electronic permittivity ε∞, with the ions held: 4.12. Well below the gap and above the vibrations, the mean gives a refractive index of 2.030.", "Born charges in e, as means over directions: Ba +2.74, Yb +4.51, Ta +6.82, O −2.80 (principal values −4.52, −1.95 and −1.95).", "The static permittivity is too unsure to count as a result. A vibration at Γ is imaginary, at 42i cm⁻¹, so in r²SCAN+rVV10 the crystal would distort, unless zero-point motion or heat holds it. The ions' response holds only at a minimum. Moving the atoms along the vibration at 42i cm⁻¹ would lower the space group to I4/m, R-3 or C2/m, or further, depending on how its components are combined. As calculated, the static permittivity would be 35.4.", "Optical vibrations at Γ, without the longitudinal shift, in cm⁻¹: 42i (×3), 103 (×3), 104* (×3), 178* (×3), 202 (×3), 244* (×3), 385 (×3), 548* (×3), 586 (×2), 831. Those marked * are infrared-active. The lowest one's kinetic energy is 100% O, and the highest one's 100% O. With the field that a long polar wave brings, the polar vibrations reach 718 cm⁻¹ at most, so the highest frequency is still the 831 of one that isn't polar.", "For comparison, the crystal was relaxed again and calculated wholly in PBEsol, with a U of 5.4 eV on Yb, without dispersion forces. Its volume there is 0.6% smaller. That gives a mean electronic permittivity of 4.80 and no firm static one, with the lowest vibration at 79i cm⁻¹."], "on_the_method": {"caveats": ["The static permittivity is too unsure to count as a result. A vibration at Γ is imaginary, at 42i cm⁻¹, so in r²SCAN+rVV10 the crystal would distort, unless zero-point motion or heat holds it."]}}, "run_times": {"this_calculation": ["Our DFT code, r²SCAN+rVV10 finite-difference Γ-point phonons with their ground state (10 atoms, 196 k-points, spin-polarised): 4.6 min on 16 vCPUs (AMD EPYC).", "Our DFT code, r²SCAN+rVV10 single point with Berry-phase polarisation, 9 runs (10 atoms, 7×7×7 k-mesh, spin-polarised): 81 s to 8.2 min each on 16 vCPUs, summing to 31 min.", "Our DFT code, HSE06 single point (10 atoms, 4×4×4 k-mesh, spin-polarised): 2.6 min on 16 vCPUs (Intel Xeon).", "Our DFT code, HSE06 DFPT permittivity and Born charges with their ground state (10 atoms, 4×4×4 k-mesh, spin-polarised): 2.9 min on 32 vCPUs (AMD EPYC).", "Our DFT code, PBEsol+U single point, 4 runs (10 atoms, spin-polarised): from 11 s (50 k-points, light settings) to 16 s (4×4×4 k-mesh) on 4 vCPUs (Intel Xeon), summing to 51 s.", "Our DFT code, PBEsol+U search for the lowest filling of the orbitals, 2 runs (10 atoms, 16 k-points, spin-polarised, light settings): 6 to 22 s each on 4 vCPUs (Intel Xeon).", "Our DFT code, PBEsol+U relaxation (10 atoms, 4×4×4 k-mesh, spin-polarised, 8 steps): 53 s on 4 vCPUs (Intel Xeon).", "Our DFT code, PBEsol+U relaxation (10 atoms, 7×7×7 k-mesh, spin-polarised, 2 steps): 20 s on 16 vCPUs (AMD EPYC).", "Our DFT code, PBEsol+U single point with band energies, 2 runs (10 atoms, 7×7×7 k-mesh, spin-polarised): 44 s (bands at 24 k-points) and 62 s (bands at 61 k-points) on 4 vCPUs (Intel Xeon).", "Our DFT code, PBEsol+U DFPT Γ-point phonons, permittivity and Born charges with their ground state (10 atoms, 5×5×5 k-mesh, 6×6×6 k-mesh for the field's response in a reduced basis, 10×10×10 k-mesh for the sum of the electric susceptibility, spin-polarised): 89 s on 16 vCPUs (AMD EPYC).", "Together these used 12 vCPU-hours."]}}